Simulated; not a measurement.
{"formula": "La4Y3MgTe8", "space_group": "R-3m", "property": "relaxed structure and formation energy", "method": {"name": "r²SCAN+rVV10", "program": "dft"}, "notes": ["A learned potential took the relaxation's first steps, and DFT finished it. No distortion of lower symmetry was looked for, except any that an order of spins or orbitals brings, so the crystal may be unstable against one.", "The values with spin–orbit coupling rest on a further run, with no atom moved. All the others leave it out.", "The hull is built from a list of measured and predicted phases of these elements, in the same method. Most of those were relaxed by a learned potential and then loosely by DFT, which in a few left the potential's cell as it was.", "In our tests the cohesive energies of 22 transition metals missed by 0.4 eV per atom on average, and a compound carries its elements' errors in proportion.", "The states at the Fermi level are averaged over about 0.1 eV.", "A label such as La1 counts that element's sites, in the structure's order.", "Our list of phases has no other structure of this formula, so none was compared."], "structure": {"cell": {"a": 8.803, "c": 22.149}, "sites": [["La", "3a", 0, 0, 0], ["La", "9e", 0.5, 0, 0], ["Y", "9d", 0.5, 0, 0.5], ["Mg", "3b", 0, 0, 0.5], ["Te", "6c", 0, 0, 0.2443], ["Te", "18h", 0.1618, 0.8382, 0.5753]], "relaxed_in": "r²SCAN+rVV10", "before_relaxation": {"source": "a calculated one from the Alexandria database", "space_group": "R-3m", "cell": {"a": 8.899, "c": 22.002}, "sites": [["La", "3a", 0, 0, 0], ["La", "9e", 0.5, 0, 0], ["Y", "9d", 0.5, 0, 0.5], ["Mg", "3b", 0, 0, 0.5], ["Te", "6c", 0, 0, 0.2448], ["Te", "18h", 0.1621, 0.8379, 0.5757]]}}, "values": {"formation_energy_eV_per_atom": -1.599, "energy_above_hull_meV_per_atom": 59, "cohesive_energy_eV_per_atom": 4.84, "band_gap_eV": 0.0, "states_at_fermi_level_per_eV_per_atom": 0.63, "unenhanced_sommerfeld_coefficient_mJ_per_K2_per_mol_of_atoms": 1.49, "density_g_per_cm3": 6.26, "volume_Å3_per_atom": 30.96, "magnetic_order": "none", "formation_energy_with_spin_orbit_eV_per_atom": -1.591, "band_gap_with_spin_orbit_eV": 0.0, "states_at_fermi_level_with_spin_orbit_per_eV_per_atom": 0.63, "dimensions_of_bonding": 3, "is_polar": false, "nearest_neighbours_Å": {"Mg–Te": 2.98, "Y–Te": 3.07, "La–Te": 3.22}, "neighbours": {"La1": "6 Te at 3.31 Å [LaTe₆ octahedron, angles 86 to 94°]", "La2": "6 Te at 3.22 Å [LaTe₆ octahedron, angles 83 to 97°]", "Y": "6 Te at 3.07 Å [YTe₆ octahedron, angles 85 to 95°]", "Mg": "6 Te at 2.98 Å [MgTe₆ octahedron]", "Te1": "3 Y at 3.07 Å and 3 La at 3.22 Å", "Te2": "1 Mg at 2.98 Å, 2 Y at 3.07 Å and 3 La (2 at 3.22 and 1 at 3.31 Å)"}, "lowest_mixture_of_other_formulas": [{"formula": "LaTe", "space_group": "Fm-3m", "share_of_atoms": 0.5, "formation_energy_eV_per_atom": -1.842, "structure_is_from": "the Materials Project"}, {"formula": "Y5Te6", "space_group": "C2/m", "share_of_atoms": 0.412, "formation_energy_eV_per_atom": -1.663, "structure_is_from": "Alexandria"}, {"formula": "MgTe", "space_group": "P6_3mc", "share_of_atoms": 0.05, "formation_energy_eV_per_atom": -1.029, "structure_is_from": "the Materials Project"}, {"formula": "Mg", "share_of_atoms": 0.037}], "energy_above_that_mixture_meV_per_atom": 59}, "notes_on_the_results": {"notes": ["Through its 6 Te, La1 shares edges with 6 La and 6 Y, and corners with 6 Mg. Through its 6 Te, La2 shares edges with 6 La, 4 Y and 2 Mg, and corners with 6 Y. Through its 6 Te, Y shares edges with 6 La, 4 Y and 2 Mg, and corners with 6 La. Through its 6 Te, Mg shares edges with 6 La and 6 Y, and corners with 6 La.", "The formation energy is relative to double hcp La, hcp Y (ferromagnetic in r²SCAN+rVV10, unlike the real metal; the moments lower that metal by about 40 meV per Y atom), hcp Mg and trigonal Te.", "No lower state came from starting with parallel or opposed spins."], "on_the_method": {"known_error": "On compounds with a large volume per atom in our tests, it missed measured formation enthalpies by 0.06 eV per atom and volumes by 1.7% on average. Its competing phases and elements may have used any of our builds. Put on one zero, their energies agreed within 0.13 meV per atom in nine of ten, but about one magnetic run in fifty ended in another state."}}, "run_times": {"relaxation_and_ground_state": ["The learned potential PET-MAD, first guess at the structure, which DFT may not use (16 atoms): 12 s on 4 vCPUs (AMD EPYC).", "r²SCAN+rVV10 single point, 2 runs (16 atoms): 18 s (4×4×4 k-mesh, light settings) and 23 s (3×3×3 k-mesh, spin-polarised) on 4 vCPUs (Intel Xeon).", "r²SCAN+rVV10 single point, 9 runs: from 7 s to 48 s (both of those: 16 atoms, 4×4×4 k-mesh, spin-polarised, light settings) on 16 vCPUs, summing to 3.0 min.", "r²SCAN+rVV10 relaxation (16 atoms, 108 k-points, 5 steps): 26 s on 16 vCPUs (Intel Xeon).", "r²SCAN+rVV10 single point with band energies (16 atoms, 98 k-points, bands at 60 k-points): 32 s on 16 vCPUs (Intel Xeon).", "r²SCAN+rVV10 single point with density of states (16 atoms, 50 k-points, 400-point k-mesh for the density of states): 24 s on 16 vCPUs (Intel Xeon).", "r²SCAN+rVV10+SOC single point with density of states (16 atoms, 50 k-points, 400-point k-mesh for the density of states): 84 s on 16 vCPUs (Intel Xeon).", "Together these used 95 vCPU-minutes."]}}